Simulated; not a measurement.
{"formula": "Y4SbSe3", "space_group": "Cmmm", "property": "Bader charges", "method": {"name": "r²SCAN+rVV10, with Bader's analysis of the density", "program": "our DFT code", "known_error": "In our tests on over 100 crystals, our DFT code's and VASP's mean charges of an element differed by 0.01 e in the median, and by about 0.3 e at most, in perchlorates, where our DFT code's match a calculation with all the electrons."}, "notes": ["Sites are numbered by element in the order of the structure's list, and are given only where an element's atoms differ by 0.05 e or more.", "A Bader charge is not an oxidation state: in a salt it's usually smaller, and in an alloy it also counts how the atoms share the space.", "Our own script averages the atoms' charges, and gives any maximum of the density on a bond between two like atoms of a non-metal or metalloid to those atoms.", "Electrons between the atoms, as in an electride, count as an atom's unless the density has a maximum there.", "The values leave out spin–orbit coupling."], "structure": {"cell": {"a": 8.295, "b": 11.709, "c": 4.135}, "sites": [["Y", "4g", 0.2376, 0, 0], ["Y", "4j", 0, 0.2436, 0.5], ["Sb", "2c", 0.5, 0, 0.5], ["Se", "2d", 0, 0, 0.5], ["Se", "4e", 0.25, 0.25, 0]], "relaxed_in": "r²SCAN+rVV10", "starting_structure": "a calculated one from the Alexandria database"}, "values": {"mean_charges_e": {"Y": 1.7, "Sb": -1.84, "Se": -1.65}, "charges_of_unlike_sites_e": {"Se1": -1.72, "Se2": -1.62}, "mean_basin_volumes_Å3": {"Y": 16.3, "Sb": 39.2, "Se": 32.2}}, "ground_state": {"method": "r²SCAN+rVV10", "program": "our DFT code", "energy_above_hull_meV_per_atom": 8, "magnetic_order": "none"}, "notes_on_the_results": {"notes": ["The remaining notes are on the crystal's structure and ground state.", "An estimate puts this formula's other structure higher. It rests on a stored DFT result in our DFT code's r²SCAN, shifted by a fit to the scale of our DFT code's r²SCAN+rVV10. Only the shift depends on a structure that a learned potential relaxed."]}, "run_times": {"this_property": ["Our DFT code, r²SCAN+rVV10 single point with Bader charges (8 atoms, 432 k-points): 31 s on 4 vCPUs (AMD EPYC)."]}}